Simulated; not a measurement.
{"formula": "MoP2O8", "space_group": "P2_12_12", "property": "Bader charges", "method": {"name": "r²SCAN+rVV10, with Bader's analysis of the density", "program": "our DFT code", "known_error": "In our tests on over 100 crystals, our DFT code's and VASP's mean charges of an element differed by 0.01 e in the median, and by about 0.3 e at most, in perchlorates, where our DFT code's match a calculation with all the electrons."}, "notes": ["Sites are numbered by element in the order of the structure's list, and are given only where an element's atoms differ by 0.05 e or more.", "A Bader charge is not an oxidation state: in a salt it's usually smaller, and in an alloy it also counts how the atoms share the space.", "Our own script averages the atoms' charges, and gives any maximum of the density on a bond between two like atoms of a non-metal or metalloid to those atoms.", "The remaining notes are on the crystal's structure and ground state.", "In a wide-gap oxide of Ti, V, Nb, Ta, Mo or W, the gap in r²SCAN+rVV10 is typically 0 to 15% below the measured edge of absorption, by our tests."], "structure": {"cell": {"a": 4.89, "b": 7.315, "c": 7.616}, "sites": [["Mo", "2a", 0, 0, 0.2112], ["P", "4c", 0.2434, 0.8875, 0.6406], ["O", "2a", 0, 0, 0.7256], ["O", "2b", 0, 0.5, 0.2941], ["O", "4c", 0.2144, 0.8886, 0.0766], ["O", "4c", 0.2214, 0.8792, 0.4466], ["O", "4c", 0.2515, 0.2079, 0.2644]], "relaxed_in": "r²SCAN+rVV10", "starting_structure": "a calculated one from the Alexandria database"}, "values": {"mean_charges_e": {"Mo": 2.8, "P": 3.91, "O": -1.33}, "charges_of_unlike_sites_e": {"O1": -1.59, "O2": -1.6, "O3": -0.74, "O4": -1.53, "O5": -1.44}, "mean_basin_volumes_Å3": {"Mo": 9.4, "P": 2.7, "O": 15.2}}, "ground_state": {"method": "r²SCAN+rVV10", "program": "our DFT code", "energy_above_hull_meV_per_atom": 0, "magnetic_order": "none"}, "run_times": {"this_property": ["Our DFT code, r²SCAN+rVV10 single point with Bader charges (22 atoms, 144 k-points): 21 s on 16 vCPUs (AMD EPYC)."]}}